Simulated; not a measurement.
{"formula": "SrO2", "space_group": "Pnma", "property": "point defect", "of": {"defect": "interstitial H"}, "method": {"name": "HSE06 supercell at one k-point, with the atoms held where r²SCAN left them after a search in PBEsol, and corrected for its size", "program": "VASP 6.6.1, with our DFT code for the band gap and the permittivities, and pydefect 0.10.1 for the correction", "known_error": "Hydrogen's levels were 0.09 eV from measured ones on average in eight semiconductors, though in wide gaps it came out deep where a shallow state is also seen; it binds localised holes less deeply than our study in r²SCAN, by up to 2 eV in the widest gaps."}, "notes": ["Charges from +1 to −1 were calculated, in a supercell of 48 atoms whose images lie 9.8 Å apart. There, at one mean-value k-point, away from Γ, VASP relaxed eleven defect structures with PBEsol, and then, with r²SCAN, the best at each charge that the defect held. A relaxation stops, often at its first step in the second functional, once it is predicted to gain under 4 meV more in the first or 8 meV in the second, and that gain is counted. One that runs out of steps may have up to 50 meV left. The size correction (after Kumagai and Oba) uses a static permittivity of 7.8 to 10.2 by axis.", "Only its likeliest places were calculated, so a lower one may have been missed. Only the nearest neighbours are listed, so longer bonds may be left out.", "The remaining notes are on the crystal's structure and ground state.", "The crystal's structure is within 0.1 Å of space group Immm.", "The gap in r²SCAN is typically 20 to 30% too narrow, by our tests."], "caution": "Some of these results are doubtful; see the notes after them.", "values": {"host_band_gap_eV": 4.25, "stable_charges": [1, -1], "further_charges_may_be_stable": true, "transition_levels": [{"charges": "+1/-1", "above_valence_band_eV": 0.71, "below_conduction_band_eV": 3.54}]}, "structure": {"cell": {"a": 8.462, "b": 4.896, "c": 4.402}, "sites": [["Sr", "4c", 0.125, 0.25, 0.2427], ["O", "4c", 0.3705, 0.25, 0.574], ["O", "4c", 0.3798, 0.25, 0.9135]], "relaxed_in": "r²SCAN", "starting_structure": "a calculated one from the Materials Project"}, "ground_state": {"method": "r²SCAN", "program": "our DFT code", "energy_above_hull_meV_per_atom": 23, "magnetic_order": "none"}, "notes_on_the_results": {"notes": ["VASP then ran HSE06 on three of the defect's structures and on the perfect cell, with the atoms held. Those are the states that were stable in r²SCAN or might become so, and the hybrid hasn't tested any other charge. The valence-band top is the perfect cell's highest level, moved by r²SCAN's step from its k-point to the true top, and the gap of 4.3 eV is HSE06's by our DFT code.", "As the Fermi level rises through the gap, the defect's charge goes from +1 to −1. (+1/−1) lies 0.71 eV above the valence-band top and 3.54 eV below the conduction-band bottom. It takes more than one electron at once, but there the charge 0 lies 0.01 eV higher, so near that a negative U isn't shown.", "Counting from the valence-band top, the study from r²SCAN's energies, in the same gap, has (0/−1) at 1.51 eV. That study's energy at a charge of 0 isn't plain r²SCAN's, whose self-interaction tends to spread a carrier. The trapped hole's energy is taken from its orbital, as calculated in the same structure without that carrier.", "At a charge of +1, it has 1 O at 1.04 Å. At a charge of −1, it has 2 O at 1.18 Å.", "With self-interaction taken out, the study in r²SCAN traps a hole 1.51 eV from the valence-band top, at a charge of 0. Methods can differ by half an eV or more on such a carrier, even on one structure.", "No starting structure put a second hole into the first one's distortion, so a state with two may lie lower than any here, which would deepen its level or add one.", "HSE06 often makes so wide a gap too narrow, by a few tenths of an eV or, in the widest, by over 2 eV, so levels may lie further from one edge or both than is given, and one just inside the true gap may be missed.", "The remaining notes are on the crystal's structure and ground state.", "The crystal's relaxation moved far from the starting structure.", "The crystal lies 23 meV per atom above another structure of this formula, one from OQMD in space group C2/c.", "Another structure of this formula, a measured one (COD 1010114) in space group I4/mmm, lies 13 meV per atom below the crystal."]}, "run_times": {"this_property": ["Our DFT code, r²SCAN single point, 2 runs (12 atoms): 8 s (48 k-points) and 10 s (216 k-points) on 4 vCPUs (AMD EPYC).", "Our DFT code, HSE06 single point with band energies (12 atoms, 75 k-points, bands at 3 k-points): 46 s on 16 vCPUs (AMD EPYC).", "Our DFT code, r²SCAN single point with band energies (12 atoms, 108 k-points, bands at 4 k-points): 9 s on 4 vCPUs (AMD EPYC).", "Our DFT code, r²SCAN DFPT Γ-point phonons, permittivity and Born charges with their ground state (12 atoms, 72 k-points, further k-points of its own for the field's response): 20 s on 16 vCPUs (AMD EPYC).", "pydefect, finite-size charge corrections, 25 runs: 2 to 4 s each on 4 vCPUs (AMD EPYC), summing to 58 s.", "Its runs, timed or not, include those on the perfect crystal, and the semilocal search for the defect's structures."]}}